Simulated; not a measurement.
{"formula": "CaMg2N2", "space_group": "P-3m1", "property": "point defect", "of": {"defect": "O on N's site"}, "method": {"name": "HSE06 supercell at one k-point, with the atoms held where r²SCAN left them after a search in PBEsol, and corrected for its size", "program": "VASP 6.6.1, with our DFT code for the band gap and the permittivities, and pydefect 0.10.1 for the correction"}, "notes": ["Charges from +1 to −1 were calculated, in a supercell of 90 atoms whose images lie 10.6 Å apart. There, at one mean-value k-point, away from Γ, VASP relaxed eleven defect structures with PBEsol, and then, with r²SCAN, the best at each charge that the defect held. A relaxation stops, often at its first step in the second functional, once it is predicted to gain under 4 meV more in the first or 8 meV in the second, and that gain is counted. One that runs out of steps may have up to 50 meV left. The size correction (after Kumagai and Oba) uses a static permittivity of 13 to 21 by axis.", "Only the nearest neighbours are listed, so longer bonds may be left out.", "The remaining notes are on the crystal's structure and ground state.", "The gap in r²SCAN is typically 20 to 30% too narrow, by our tests."], "caution": "Some of these results are doubtful; see the notes after them.", "structure": {"cell": {"a": 3.53, "c": 6.056}, "sites": [["Ca", "1a", 0, 0, 0], ["Mg", "2d", "1/3", "2/3", 0.3598], ["N", "2d", "1/3", "2/3", 0.7331]], "relaxed_in": "r²SCAN", "starting_structure": "a calculated one from the Materials Project"}, "values": {"host_band_gap_eV": 3.25, "stable_charges": [1, 0], "transition_levels": [{"charges": "+1/0", "above_valence_band_eV": 3.24, "below_conduction_band_eV": 0.01, "kind": "shallow donor"}]}, "ground_state": {"method": "r²SCAN", "program": "our DFT code", "energy_above_hull_meV_per_atom": 0, "magnetic_order": "none"}, "notes_on_the_results": {"notes": ["VASP then ran HSE06 on two of the defect's structures and on the perfect cell, with the atoms held. Those are the states that were stable in r²SCAN or might become so, and the hybrid hasn't tested any other charge. The valence-band top is the perfect cell's highest level, moved by r²SCAN's step from its k-point to the true top, and the gap of 3.3 eV is HSE06's by our DFT code.", "As the Fermi level rises through the gap, the defect's charge goes from +1 to 0. (+1/0) is shallow: no deeper state of its electron was found, and a hydrogen-like model with a calculated band mass of 0.25 free-electron masses binds it by roughly 0.015 eV. No negative state was found to be stable in the gap.", "Counting from the valence-band top, the study from r²SCAN's energies, in the same gap, has (+1/0) shallow, about 0.015 eV from the conduction-band bottom by a hydrogen-like model.", "At a charge of +1, it has 4 Mg at 2.11 to 2.19 Å and 3 Ca at 2.77 Å, where N had 4 Mg at 2.11 to 2.26 Å and 3 Ca at 2.60 Å.", "In HSE06 some of the charge is in a band at a charge of 0, so that state is left out.", "These further numbers aren't settled. A state at a charge of 0 isn't counted, since some of the charge is in a band. If it is counted, then by HSE06's own states, at +1 and 0, (+1/0) lies 0.31 eV inside the conduction band. The energy of so spread an electron depends on the cell. At its one k-point, the perfect crystal's lowest empty level lies 0.59 eV above the conduction-band bottom, and the electron gains up to 0.11 eV by exchange with itself.", "A shallow level's depth isn't the hybrid's own, since the model takes its mass and permittivity from the study in r²SCAN. HSE06 often makes so wide a gap too narrow, by a few tenths of an eV or, in the widest, by over 2 eV, so levels may lie further from one edge or both than is given, and one just inside the true gap may be missed."], "on_the_method": {"known_error": "Twenty donors' levels were 0.13 eV from measured ones on average, but the eight deeper than 0.1 eV were 0.3 off and the worst 1.2."}}, "run_times": {"this_property": ["Our DFT code, r²SCAN single point (5 atoms, 196 k-points): 4 s on 4 vCPUs (AMD EPYC).", "Our DFT code, HSE06 single point with band energies (5 atoms, 196 k-points, bands at 2 k-points): 14 s on 16 vCPUs (AMD EPYC).", "Our DFT code, r²SCAN single point with band energies (5 atoms, 320 k-points, bands at 4 k-points): 5 s on 4 vCPUs (AMD EPYC).", "Our DFT code, r²SCAN DFPT Γ-point phonons, permittivity and Born charges with their ground state (5 atoms, 288 k-points, further k-points of its own for the field's response): 13 s on 16 vCPUs (AMD EPYC).", "pydefect, finite-size charge corrections, 12 runs: 2 to 3 s each on 4 vCPUs (AMD EPYC), summing to 31 s.", "Its runs, timed or not, include those on the perfect crystal, and the semilocal search for the defect's structures."]}}